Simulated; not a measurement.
{"formula": "Ag2VO(P2O7)", "space_group": "P2_1/c", "property": "Bader charges", "method": {"name": "r²SCAN+U (U = 1 eV on V), with Bader's analysis of the density", "program": "our DFT code", "known_error": "In our tests on over 100 crystals, our DFT code's and VASP's mean charges of an element differed by 0.01 e in the median, and by about 0.3 e at most, in perchlorates, where our DFT code's match a calculation with all the electrons."}, "notes": ["Sites are numbered by element in the order of the structure's list, and are given only where an element's atoms differ by 0.05 e or more.", "A Bader charge is not an oxidation state: in a salt it's usually smaller, and in an alloy it also counts how the atoms share the space.", "Our own script averages the atoms' charges, and gives any maximum of the density on a bond between two like atoms of a non-metal or metalloid to those atoms.", "The remaining notes are on the crystal's structure and ground state.", "r²SCAN+U can choose the wrong magnetic order, or give one to a crystal that really has none.", "A U can give moments to a compound with one d electron that really has none, as it does the metal SrVO₃, and VO₂, whose ions really pair."], "caution": "The crystal's structure or ground state is in some doubt; see the notes after the results.", "structure": {"cell": {"a": 7.669, "b": 13.746, "c": 6.278, "beta": 99.32}, "sites": [["Ag", "4e", 0.0323, 0.1448, 0.4246], ["Ag", "4e", 0.45, 0.2096, 0.3507], ["V", "4e", 0.2752, 0.5776, 0.7341], ["P", "4e", 0.1381, 0.1265, 0.965], ["P", "4e", 0.328, 0.5209, 0.2509], ["O", "4e", 0.0366, 0.6405, 0.6873], ["O", "4e", 0.1307, 0.0531, 0.1436], ["O", "4e", 0.2157, 0.2235, 0.0487], ["O", "4e", 0.2175, 0.5415, 0.0301], ["O", "4e", 0.2781, 0.5911, 0.4179], ["O", "4e", 0.2766, 0.0866, 0.8161], ["O", "4e", 0.3954, 0.6728, 0.8174], ["O", "4e", 0.4759, 0.0195, 0.2589]], "relaxed_in": "r²SCAN+U (U = 1 eV on V)", "starting_structure": "a measured one from the Crystallography Open Database"}, "values": {"mean_charges_e": {"Ag": 0.76, "V": 2.22, "P": 3.87, "O": -1.44}, "charges_of_unlike_sites_e": {"O1": -1.49, "O2": -1.51, "O3": -1.48, "O4": -1.49, "O5": -1.5, "O6": -1.61, "O7": -0.9, "O8": -1.51}, "mean_basin_volumes_Å3": {"Ag": 19.8, "V": 7.3, "P": 2.8, "O": 13.8}}, "ground_state": {"method": "r²SCAN+U", "program": "our DFT code", "energy_above_hull_meV_per_atom": 0, "magnetic_order": "ferrimagnetic", "kind_of_order_is_decided_in_this_method": false}, "notes_on_the_results": {"notes": ["The remaining notes are on the crystal's structure and ground state.", "The magnetic order is undecided, since the lowest states are too close to rank with confidence.", "The gap depends on the order: in r²SCAN+U and on the same k-points, another state, with opposed spins and no net moment, has a gap that is 0.18 eV wider."]}, "run_times": {"this_property": ["Our DFT code, r²SCAN+U single point with Bader charges (52 atoms, 64 k-points, spin-polarised): 7.2 min on 16 vCPUs (AMD EPYC)."]}}